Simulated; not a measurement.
{"formula": "Nd4Os6O19", "space_group": "I23", "property": "band gap and magnetic moments under pressure", "method": {"name": "r²SCAN, from cells of slightly less and more volume with the shape and atoms relaxed, at 0 K", "program": "our DFT code", "known_error": "In our tests of r²SCAN on nine mostly stiff crystals without moments, the gap's dE/d ln V was on average 1.0 eV from the measured one and its dE/dP 7 meV per GPa, though a soft crystal's error per GPa can be many times that, and those tests say nothing of a magnet's slopes; none of those tests used our PAW files with 4f in the core."}, "notes": ["The remaining notes are on the crystal's structure and ground state.", "Nd is calculated as trivalent, with its 4f electrons held in the core, so their moment and levels are left out. Its PAW file is pslibrary's, regenerated with an added f projector that was set by agreement with VASP.", "The ground state's band edges weren't searched for again with spin–orbit coupling, so its gap with that may be too wide. The ground state's two gaps alone don't show whether spin–orbit coupling has inverted the bands.", "The ground state's values with spin–orbit coupling are our DFT code's without it, plus the changes that VASP finds in r²SCAN, since our DFT code can't add it with our PAW files that hold 4f electrons in the core.", "The magnetic orders were compared without spin–orbit coupling, which is strong on Os, and can change which is lowest.", "r²SCAN can choose the wrong magnetic order, or give one to a crystal that really has none."], "caution": "Some of these results are doubtful; see the notes after them.", "values": {"gap_slope_with_pressure_meV_per_GPa": null, "gap_slope_with_log_volume_eV": null, "least_direct_gap_slope_with_log_volume_eV": null, "log_moment_slope_with_log_volume": -0.72, "hydrostatic_bulk_modulus_GPa": 122}, "structure": {"cell": {"a": 8.961}, "sites": [["Nd", "8c", 0.1581, 0.1581, 0.1581], ["Os", "12e", 0.3644, 0.5, 0], ["O", "2a", 0, 0, 0], ["O", "12d", 0.3211, 0, 0], ["O", "24f", 0.0267, 0.3406, 0.7179]], "relaxed_in": "r²SCAN", "starting_structure": "a measured one from the Crystallography Open Database"}, "ground_state": {"method": "r²SCAN", "program": "our DFT code", "energy_above_hull_meV_per_atom": 2, "band_gap_eV": 0.07, "band_gap_with_spin_orbit_eV": 0.05, "magnetic_order_without_4f_moments": "ferrimagnetic", "kind_of_order_is_decided_in_this_method": false}, "notes_on_the_results": {"notes": ["With 1% less and more volume (steps of 0.01 in ln V), and the shape and atoms relaxed, in the same magnetic order, the pressure changes by +1.28 and −1.16 GPa, which is a bulk modulus of 122 GPa.", "The r²SCAN gap falls under 0.05 eV, which counts as none, when stretched, so no slope is given. From the squeezed cell to the stretched one, the conduction bands begin 0.110, 0.071 and 0.031 eV above the top of the valence bands.", "The integral of the spin density's size, which is 0.23 μB per atom, changes by +0.64% when squeezed and by −0.80% when stretched, so d ln m/d ln V is −0.72. The net moment doesn't change.", "Spin–orbit coupling may invert the bands, and these values, which leave it out, could then be far off.", "The remaining notes are on the crystal's structure and ground state.", "The magnetic order is undecided, since the lowest states are too close to rank with confidence.", "In its magnetic order, a distortion shifts atoms by up to 0.02 Å, which is averaged out in the structure that is given.", "Without a U, the gap in r²SCAN of a compound with moments on an open d shell can be several times too narrow."]}, "run_times": {"this_property": ["Our DFT code, r²SCAN relaxation in a fixed cell, 6 runs (29 atoms, 256 k-points, spin-polarised): from 79 s (1 step) to 4.4 min (7 steps) on 16 vCPUs (AMD EPYC), summing to 18 min.", "Our DFT code, r²SCAN single point with band energies, 3 runs (29 atoms, 256 k-points, spin-polarised): from 89 s (bands at 72 k-points) to 1.9 min (bands at 103 k-points) on 16 vCPUs (AMD EPYC), summing to 5.0 min.", "Together these used 6.2 vCPU-hours."]}}